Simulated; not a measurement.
{"material": "amorphous Ta₆₉Al₂₆Ga₅ oxide", "family": "optical oxide films and glasses", "design": {"base": "Ta", "second": "Ga", "second_percent": 5, "third": "Al", "third_percent": 26, "fourth": null, "fourth_percent": 0}, "nominal_atomic_percent": {"Al": 8.15, "Ga": 1.57, "O": 68.65, "Ta": 21.63}, "method": "One cell of this glass, which learned potentials quenched from the melt and DFT then relaxed. One cell's values scatter about the glass's. Springs kept the hot anions from pairing. So fast a quench leaves more disorder than a real glass has, and the composition may really crystallise or unmix. VASP then calculated the cells in r²SCAN+rVV10 at one k-point, without spin. A cell counts as relaxed if no force is over 0.15 eV/Å. A learned potential proposes how the ions follow a strain or a field, and directions in which it slides are pinned. That can leave one cell's modulus a fifth too high. The moduli are Voigt's averages, an upper bound. Neighbours are counted within 1.32 times the cation's usual distance to its three nearest anions, and their means are over the cations. The mean bond length averages each kind of bond's median. The formation energy is from the elements' crystals and molecules, whose runs had their own cutoff and k-meshes, with no correction. The electrons' responses are plain r²SCAN's. The spectrum is of independent electrons on a finer mesh, with the empty bands raised by HSE06's shift. Tauc's line is fitted where α is 30,000 to 200,000 per cm, and no gap is given where it ends well below the cells' lowest transitions. The index is at 633 nm, from ε∞ in a finite field, with that spectrum's dispersion.", "check_against_measurements": {"summary": "Against measurements on dense films and bulk glasses of oxides and oxynitrides, this method's mean error, and its root-mean-square error in a change, were: density 1% low and 5% (45 cases); Young's modulus 18% low and 21% (29 cases); index 1% high and 3% (34 cases); dielectric constant κ 3% low and 37% (76 cases); Tauc gap 13% low and 23% (31 cases, and 1 with no value). Over amorphous materials of all sorts, they were 1% high and 2% for 50 bond lengths, and 1% high and 13% for 53 coordination numbers. No formation energy or thermal conductivity was compared.", "properties": {"density": {"bar": "met", "least_change_taken_as_resolved": "12%"}, "Young's modulus": {"bar": "missed, with an error in a change of 21% (23% among films), against a bar of 11% and 64% for predicting no change", "least_change_taken_as_resolved": "26%"}, "refractive index": {"bar": "missed, with an error in a change of 4.1% among films, against a bar of 3.5% and 19% for predicting no change", "least_change_taken_as_resolved": "7%"}, "dielectric constant κ": {"bar": "missed, with an error in a change of 37% (45% among films), against a bar of 15% and 90% for predicting no change", "least_change_taken_as_resolved": "57%"}, "Tauc gap": {"bar": "missed, with an error in a change of 23%, against a bar of 9% and 39% for predicting no change", "least_change_taken_as_resolved": "26%"}, "mean bond length": {"bar": "missed, with an error in a change of 2.7% among films, against a bar of 2% and 22% for predicting no change", "least_change_taken_as_resolved": "4%"}, "mean coordination number": {"bar": "missed, with an error in a change of 13% (15% among films), against a bar of 10% and 69% for predicting no change", "least_change_taken_as_resolved": "17%"}}}, "atoms_in_the_cell": {"Al": 8, "Ga": 2, "O": 70, "Ta": 22}, "density_g_per_cm3": 6.689, "youngs_modulus_gpa": 99.173, "mean_coordination": 5.219, "mean_bond_length_angstrom": 1.918, "formation_energy_ev_per_atom": -3.002, "bulk_modulus_gpa": 85.361, "shear_modulus_gpa": 37.958, "failures": [], "structure_from_the_learned_potential": {"cubic_cell_side_angstrom": 11.121, "positions_angstrom": {"Al": [[8.899, 5.881, 1.563], [10.336, 10.944, 7.954], [7.358, 4.094, 4.018], [11.018, 8.89, 9.602], [2.998, 8.207, 5.889], [6.533, 1.55, 6.798], [6.226, 7.703, 1.093], [8.995, 3.107, 8.318]], "Ga": [[5.353, 2.33, 2.189], [5.248, 7.888, 7.589]], "O": [[2.342, 2.074, 6.17], [2.785, 0.748, 1.508], [1.639, 2.865, 8.334], [4.248, 3.06, 9.515], [4.018, 2.26, 3.5], [10.226, 7.478, 8.821], [4.754, 8.591, 5.75], [9.509, 9.929, 9.323], [6.936, 2.665, 3.047], [8.877, 10.385, 7.071], [7.919, 7.635, 1.757], [5.637, 7.391, 2.77], [9.565, 6.462, 6.178], [0.085, 8.904, 5.538], [2.165, 7.632, 4.432], [7.36, 7.987, 9.357], [3.937, 4.223, 7.029], [8.313, 5.821, 11.039], [11.056, 9.687, 2.938], [3.288, 0.629, 8.461], [6.862, 8.672, 7.001], [0.283, 0.387, 6.481], [7.21, 9.224, 4.33], [3.396, 5.748, 9.721], [3.112, 10.009, 10.691], [1.951, 0.224, 4.286], [4.212, 5.906, 4.583], [10.349, 3.856, 7.29], [5.783, 9.423, 0.816], [7.528, 0.102, 2.627], [8.541, 5.212, 8.421], [7.858, 5.472, 3.043], [5.677, 6.484, 11.062], [10.349, 6.874, 1.652], [6.723, 6.515, 5.212], [7.023, 10.839, 9.875], [0.839, 6.467, 6.732], [7.524, 2.572, 7.677], [3.192, 6.135, 1.844], [1.141, 3.159, 2.641], [6.211, 4.434, 9.77], [1.69, 8.062, 9.2], [9.342, 3.339, 10.036], [6.225, 3.986, 5.354], [4.692, 10.88, 4.752], [2.477, 9.586, 6.798], [9.409, 7.665, 3.964], [0.732, 10.288, 8.787], [5.387, 0.734, 1.203], [2.81, 3.605, 0.328], [4.35, 8.974, 8.692], [0.207, 2.786, 5.099], [4.767, 1.798, 6.485], [0.008, 8.962, 0.225], [9.707, 0.244, 4.526], [7.09, 0.846, 5.234], [8.862, 3.288, 4.485], [9.728, 4.235, 1.652], [11.055, 5.399, 4.012], [3.501, 9.025, 2.324], [8.677, 9.857, 0.849], [3.417, 6.903, 7.054], [8.085, 1.564, 0.49], [0.257, 1.961, 0.219], [10.161, 1.597, 8.191], [5.236, 3.849, 1.232], [9.818, 1.942, 2.57], [0.706, 5.354, 8.988], [6.339, 10.978, 7.387], [5.89, 6.172, 7.742]], "Ta": [[2.73, 9.978, 8.629], [3.673, 7.16, 3.159], [7.488, 7.376, 3.812], [1.853, 2.339, 1.152], [9.617, 2.651, 0.567], [10.948, 7.015, 5.077], [7.213, 10.968, 0.617], [3.961, 10.344, 1.112], [10.039, 8.697, 1.654], [8.292, 1.269, 3.755], [2.179, 6.418, 8.519], [10.613, 3.594, 3.609], [4.628, 4.6, 10.768], [5.17, 5.319, 6.091], [3.506, 1.199, 4.908], [10.292, 5.892, 7.901], [3.496, 2.516, 7.929], [0.422, 2.325, 6.973], [7.222, 6.058, 9.594], [6.172, 10.002, 5.665], [0.248, 10.539, 4.679], [7.747, 9.739, 8.46]]}}, "structure_relaxed_by_dft": {"cubic_cell_side_angstrom": 11.064, "positions_angstrom": {"Al": [[8.891, 5.848, 1.534], [10.243, 10.888, 7.897], [7.323, 4.112, 4.042], [10.947, 8.853, 9.534], [3.005, 8.192, 5.786], [6.475, 1.537, 6.803], [6.233, 7.693, 1.077], [8.935, 3.118, 8.267]], "Ga": [[5.324, 2.316, 2.217], [5.202, 7.826, 7.505]], "O": [[2.318, 2.036, 6.207], [2.765, 0.73, 1.499], [1.599, 2.871, 8.365], [4.182, 3.092, 9.548], [3.986, 2.276, 3.519], [10.126, 7.47, 8.738], [4.763, 8.523, 5.634], [9.436, 9.906, 9.288], [6.906, 2.68, 3.068], [8.8, 10.294, 7.008], [7.92, 7.607, 1.737], [5.642, 7.356, 2.758], [9.525, 6.42, 6.094], [0.145, 8.829, 5.541], [2.181, 7.533, 4.347], [7.255, 7.958, 9.354], [3.858, 4.216, 7.003], [8.259, 5.764, 10.979], [11.036, 9.638, 2.932], [3.273, 0.629, 8.488], [6.834, 8.599, 6.949], [0.272, 0.373, 6.465], [7.227, 9.18, 4.282], [3.37, 5.769, 9.645], [3.089, 9.909, 10.636], [1.951, 0.228, 4.275], [4.212, 5.798, 4.476], [10.285, 3.853, 7.25], [5.763, 9.393, 0.827], [7.454, 0.127, 2.637], [8.46, 5.166, 8.351], [7.849, 5.447, 3.011], [5.624, 6.488, 11.028], [10.344, 6.835, 1.587], [6.715, 6.421, 5.167], [6.961, 10.808, 9.836], [0.851, 6.384, 6.662], [7.442, 2.566, 7.693], [3.374, 6.037, 1.639], [1.168, 3.078, 2.659], [6.097, 4.446, 9.779], [1.649, 8.032, 9.096], [9.316, 3.355, 9.975], [6.188, 3.909, 5.38], [4.695, 10.829, 4.725], [2.504, 9.573, 6.715], [9.417, 7.638, 3.9], [0.716, 10.253, 8.725], [5.333, 0.733, 1.214], [2.759, 3.653, 0.365], [4.324, 8.91, 8.629], [0.218, 2.766, 5.089], [4.726, 1.788, 6.508], [0.036, 8.948, 0.208], [9.658, 0.239, 4.517], [7.061, 0.842, 5.252], [8.826, 3.288, 4.488], [9.713, 4.218, 1.651], [11.041, 5.364, 3.938], [3.489, 8.922, 2.321], [8.65, 9.848, 0.866], [3.416, 6.873, 6.944], [7.989, 1.613, 0.49], [0.232, 1.904, 0.21], [10.054, 1.591, 8.135], [5.22, 3.85, 1.29], [9.765, 1.923, 2.557], [0.675, 5.354, 8.939], [6.28, 10.9, 7.374], [5.858, 6.111, 7.695]], "Ta": [[2.708, 9.916, 8.576], [3.695, 7.042, 3.059], [7.486, 7.334, 3.791], [1.83, 2.313, 1.125], [9.558, 2.645, 0.556], [10.944, 6.973, 5.009], [7.16, 10.943, 0.637], [3.928, 10.268, 1.116], [10.009, 8.663, 1.641], [8.255, 1.289, 3.765], [2.155, 6.385, 8.419], [10.578, 3.556, 3.58], [4.516, 4.673, 10.844], [5.118, 5.259, 6.059], [3.5, 1.197, 4.925], [10.207, 5.866, 7.832], [3.454, 2.514, 7.969], [0.421, 2.31, 6.962], [7.141, 5.998, 9.545], [6.188, 9.955, 5.624], [0.263, 10.481, 4.676], [7.674, 9.677, 8.445]]}}, "run_times": ["melt and quench on the learned potential PET-MAD-S 1.6 (with VASP's single points, to correct its pressure), 6 runs (102 atoms): 6,606 to 7,632 s each on 4 vCPUs (AMD EPYC, Intel Xeon).", "r²SCAN+rVV10 relaxation in VASP, 6 runs (102 atoms): 682 to 5,800 s each on 16 vCPUs (AMD EPYC, Intel Xeon).", "r²SCAN response to a field in VASP, 4 runs (102 atoms): 1,104 to 3,256 s each on 16 vCPUs (AMD EPYC, Intel Xeon).", "r²SCAN+rVV10 force constants in VASP, 4 runs (102 atoms): 875 to 1,941 s each on 16 vCPUs (AMD EPYC, Intel Xeon).", "r²SCAN+rVV10 elastic constants in VASP, 6 runs (102 atoms): 1,528 to 2,722 s each on 16 vCPUs (AMD EPYC, Intel Xeon).", "HSE06 levels in VASP, 4 runs (102 atoms): 212 to 308 s each on 16 vCPUs (AMD EPYC, Intel Xeon).", "r²SCAN optical spectrum in VASP, 4 runs (102 atoms): 874 to 1,063 s each on 16 vCPUs (AMD EPYC, Intel Xeon).", "r²SCAN response to a field in VASP (again, by damped steps, as the Born charges had missed their sum rule) (102 atoms): 5,993 s on 16 vCPUs (AMD EPYC)."]}